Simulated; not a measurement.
{"formula": "RbGa3", "space_group": "I-4m2", "property": "dielectric response", "method": {"name": "r²SCAN perturbation theory, at 0 K", "program": "dft", "known_error": "In our tests against measurements, in r²SCAN, electronic permittivities of main-group and closed-shell compounds were typically 4% too high (65 crystals), and static ones from 20 to 40 were 16% off (20, mostly measured at room temperature)."}, "notes": ["In our tests on crystals that have gaps under 1.5 eV and no Pb or Bi, the electronic permittivity was up to 40% off.", "The indices and the reflectance, at normal incidence, hold well below the gap and above the vibrations, and the polarisability is by Clausius and Mossotti's relation. A single permittivity is a mean over directions, and the single index and the reflectance follow from the mean electronic permittivity. The principal indices are listed lowest first, and the birefringence is their spread.", "Tensors have x along a and y in the plane of a and b, and a Born tensor is that of the atom at its site's listed position, with a row for each direction of the field. An element's sites are numbered in the structure's order.", "The listed frequencies are harmonic, at Γ and transverse, with each degenerate set given once. Stability away from Γ wasn't calculated.", "The static permittivity is for a cell that keeps its shape, so it leaves out any part from a piezoelectric strain."], "caution": "Some of these results are doubtful; see the notes after them.", "structure": {"cell": {"a": 6.296, "c": 14.94}, "sites": [["Rb", "2a", 0, 0, 0], ["Rb", "4f", 0, 0.5, 0.1278], ["Ga", "2b", 0, 0, 0.5], ["Ga", "8i", 0.2071, 0, 0.2236], ["Ga", "8i", 0.3068, 0, 0.3911]], "relaxed_in": "r²SCAN", "starting_structure": "a calculated one from the Materials Project"}, "values": {"static_permittivity": 28.8, "electronic_permittivity": 25.7, "ionic_permittivity": 3.13, "refractive_index": 5.07, "principal_refractive_indices": [4.511, 5.326, 5.326], "birefringence": 0.814, "reflectance_below_the_gap": 0.449, "electronic_polarisability_Å3_per_formula_unit": 21.0, "static_permittivity_tensor": [[31.9, 0, 0], [0, 31.9, 0], [0, 0, 22.7]], "electronic_permittivity_tensor": [[28.4, 0, 0], [0, 28.4, 0], [0, 0, 20.4]], "born_charges_e": [{"site": "Rb1", "mean": 0.94, "tensor": [[0.9, 0, 0], [0, 0.9, 0], [0, 0, 1.03]]}, {"site": "Rb2", "mean": 1.29, "tensor": [[1.43, 0, 0], [0, 1.33, 0], [0, 0, 1.1]]}, {"site": "Ga1", "mean": 0.31, "tensor": [[0.34, 0, 0], [0, 0.34, 0], [0, 0, 0.24]]}, {"site": "Ga2", "mean": 0.07, "tensor": [[1.35, 0, 0.31], [0, -0.35, 0], [-0.63, 0, -0.78]]}, {"site": "Ga3", "mean": -1.03, "tensor": [[-0.87, 0, -0.92], [0, -2.13, 0], [-1.64, 0, -0.08]]}], "infrared_active_frequencies_cm-1": [56, 67, 74, 80, 90, 101, 108, 144, 155, 174, 180, 195, 214, 269], "permittivity_that_each_adds": [0.32, 0.44, 0.12, 0.67, 0.16, 0.04, 0.1, 0.7, 0.15, 0.05, 0.27, 0.01, 0.01, 0.08], "other_optical_frequencies_cm-1": [72, 83, 92, 93, 97, 111, 146, 157, 231, 255], "highest_polar_longitudinal_frequency_cm-1": 270}, "ground_state": {"method": "r²SCAN", "program": "dft", "energy_above_hull_meV_per_atom": 0, "magnetic_order": "none"}, "notes_on_the_results": {"notes": ["The k-mesh may be coarse for the vibrations. It wasn't refined further, since a small error in their forces would change the static permittivity by under 4%.", "The least direct gap is only 0.60 eV in r²SCAN, whose gaps are usually too narrow, so the electronic permittivity and the figures that grow with it may be too large. In our tests r²SCAN's ε∞ was 7% above measurement in GaAs, but 29% in Cu₂O, whose band edge has d states.", "Of the 3.13 that the ions add to the mean permittivity, 0.70 comes from the vibration at 144 cm⁻¹ (kinetic energy 97% Ga), 0.67 from that at 80 cm⁻¹ (54% Ga and 46% Rb) and 0.44 from that at 67 cm⁻¹ (82% Rb and 18% Ga). The lowest vibration that adds 0.1 or more is at 56 cm⁻¹ (83% Rb and 17% Ga), and adds 0.32. The polar vibrations' mean frequency, weighted by what each adds and taken over inverse squares, is 87 cm⁻¹.", "The lowest optical vibration's kinetic energy is 83% Rb and 17% Ga, and the highest one's 100% Ga.", "The remaining notes are on the crystal's structure and ground state.", "In r²SCAN, a gap as narrow as this crystal's is often half the real one, or less."]}, "run_times": {"this_property": ["r²SCAN DFPT Γ-point phonons, permittivity and Born charges with their ground state (12 atoms, 147 k-points, 10×10×10 k-mesh for the density and further k-points of its own for the field's response): 1.7 min on 16 vCPUs (AMD EPYC)."]}}